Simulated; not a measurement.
{"formula": "RbKPaCl6", "space_group": "P-31c", "property": "magnetic ground state among collinear orders", "method": {"name": "r²SCAN+rVV10", "program": "dft", "known_error": "On compounds of Ce, Yb and the actinides in our tests, it told rightly whether a magnet has a net moment or is an antiferromagnet in 29 of 41, and gave moments to 30 of 43 that have no magnetic order. Its competing phases and elements may have used any of our builds. Put on one zero, their energies agreed within 0.13 meV per atom in nine of ten, but about one magnetic run in fifty ended in another state."}, "notes": ["The moments are spins alone, and a site's is that within a sphere whose radius is about 0.4 of its atom's shortest bond.", "The values with spin–orbit coupling rest on a further run, with no atom moved and the spins started along c. All the others leave it out.", "Few compounds of Pa have been made, so a missing competing phase is likelier than usual.", "A partly filled 5f shell has several states in r²SCAN, and a calculation can end in one that is up to 0.1 eV per atom above the lowest, with another gap and another ranking of the magnetic orders.", "The moments on protactinium are the spins alone, without the orbital moment, which opposes the spin and is usually as large or larger. The real moments on protactinium, and their order, may be quite different, or they may vanish.", "r²SCAN puts the filled 5f levels of protactinium too high and the empty ones too low, so the real gap may be much wider than r²SCAN's, as it was by 1.5 to 2 eV in our tests of three dioxides.", "With spin–orbit coupling a gap in r²SCAN+rVV10 is usually too narrow, so it needn't be nearer the real one than the gap without."], "caution": "Some of these results are doubtful; see the notes after them.", "structure": {"cell": {"a": 7.716, "c": 12.314}, "sites": [["Rb", "2b", 0, 0, 0], ["K", "2c", "1/3", "2/3", 0.25], ["Pa", "2d", "2/3", "1/3", 0.25], ["Cl", "12i", 0.0447, 0.3882, 0.6282]], "relaxed_in": "r²SCAN+rVV10", "starting_structure": "a calculated one from the Alexandria database"}, "values": {"magnetic_order": "ferromagnetic", "kind_of_order_is_decided_in_this_method": false, "net_moment_μB_per_formula_unit": 1.0, "magnetisation_T": 0.037, "site_moments_μB": {"Pa": 0.93}, "with_spin_orbit": {"sizes_of_spin_moments_μB": {"Pa": 0.86}, "net_spin_moment_μB_per_formula_unit": 0.93}, "without_it_on_the_same_k_points": {"sizes_of_spin_moments_μB": {"Pa": 0.93}, "net_spin_moment_μB_per_formula_unit": 1.0}}, "ground_state": {"method": "r²SCAN+rVV10", "program": "dft", "energy_above_hull_meV_per_atom": 32}, "notes_on_the_results": {"notes": ["The magnetic order is undecided, since the lowest states are too close to rank with confidence. One of them has opposed spins and no net moment, and the values are for another. The spins lie 7.6 Å or more apart and hardly couple, so they would be paramagnetic at all but the lowest temperatures.", "This is the lowest state found from 11 collinear starts. With the full k-points, and relaxed only where that promised a gain, the best other state, in which the share of Pa–Pa pairs that are opposed is all at 7.60 Å, lies within 0.1 meV per Pa of it."]}}